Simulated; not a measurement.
{"formula": "Na2CrF8", "space_group": "C2/m", "property": "refractive index and optical absorption", "method": {"name": "r²SCAN by independent particles, moved to HSE06's gap, without excitons, local fields, phonons or spin–orbit coupling", "program": "dft", "known_error": "We have no test on magnets, and in our tests on 54 other crystals with direct gaps over 1.2 eV, it missed the refractive index measured below the gap by 3% on average."}, "notes": ["The onsets share the error of HSE06's gap. In our tests on 44 magnetic insulators of 3d metals, HSE06 missed the measured gap, mostly an edge of absorption, by 0.7 eV on average, and was usually too wide.", "Coordinates of k are in the reciprocal axes of the conventional cell.", "The remaining notes are on the crystal's structure and ground state.", "r²SCAN can choose the wrong magnetic order, or give one to a crystal that really has none."], "caution": "Some of these results are doubtful; see the notes after them.", "structure": {"cell": {"a": 9.566, "b": 7.096, "c": 4.623, "beta": 113.71}, "sites": [["Na", "4i", 0.3327, 0, 0.667], ["Cr", "2a", 0, 0, 0], ["F", "4i", 0.116, 0, 0.793], ["F", "4i", 0.4211, 0, 0.2792], ["F", "8j", 0.12, 0.1759, 0.2561]], "relaxed_in": "r²SCAN", "starting_structure": "a calculated one from the Alexandria database"}, "values": {"refractive_index_at_long_wavelengths": 1.67, "electronic_permittivity": 2.79, "refractive_index_at_589_nm": 1.75, "refractive_index_at_589_nm_by_polarisation": {"along b": 1.65, "at 27° from a": 1.75, "at 51° from c": 1.86}, "birefringence_at_long_wavelengths": 0.175, "birefringence_at_589_nm": 0.217, "abbe_number": null, "onset_of_direct_absorption_at_1_per_μm_eV": 2.42, "onset_above_band_gap_eV": 0.08, "onset_of_direct_absorption_at_10_per_μm_eV": 3.08, "direct_absorption_at_589_nm_per_μm": 0, "efficiency_of_an_ideal_solar_cell_0.5_μm_thick_by_direct_absorption_percent": 10.5}, "ground_state": {"method": "r²SCAN", "program": "dft", "energy_above_hull_meV_per_atom": 25, "magnetic_order": "ferrimagnetic", "kind_of_order_is_decided_in_this_method": false}, "notes_on_the_results": {"notes": ["Every transition is moved up by 1.70 eV, which makes the least direct gap 2.34 eV, as in HSE06. That is also its band gap.", "The transition across r²SCAN's least direct gap, at the zone-boundary point k = (0.5, 0.5, −0.5), is forbidden or nearly so: its Kane energy 2|p|²/m is under 0.01 eV. The first transition at that point whose mean Kane energy is 1 eV or more lies 2.79 eV higher.", "The polarisations' onsets lie close together: their spread, from where one reaches 1 per μm to where all do, is 0.05 eV.", "Up to 9 eV, the mean ε₂, smoothed by 0.1 eV, has 5 peaks, of which the lowest in energy and the most prominent are 0.52 at 3.1 eV, 6.8 at 5.2 eV, 1.6 at 6.9 eV and 2.2 at 8.3 eV.", "The mean index rises by 0.0082 from 656 to 486 nm, for an Abbe number of 91.7, which doesn't count, since the crystal absorbs at or near those wavelengths.", "The mean indices, the absorption, its onsets and the efficiency are from n and k averaged over the three principal polarisations, whose permittivities are the eigenvalues of the complex tensor. The electronic permittivity is the mean of those eigenvalues in the static limit, and so needn't be the mean index squared.", "Sunlight (AM1.5G) offers 8.4 mA/cm² above the band gap of 2.34 eV, of which a film 500 nm thick on a mirror, with no reflection at its front, absorbs 5.6. With only the radiative loss of a perfect absorber with that gap, a film's efficiency would be 10.5%. That is as uncertain as the absorption near the edge.", "The shift exceeds the gap that it corrects, so the strength of the absorption near the edge is uncertain. Where that absorption is strong, the index is uncertain too, even at long wavelengths. In a magnet one shift for all transitions is crude, and those within an ion's own shell, which colour many such crystals, are missing.", "The remaining notes are on the crystal's structure and ground state.", "The magnetic order is undecided, since the lowest states are too close to rank with confidence.", "Without a U, the gap in r²SCAN of a compound with moments on an open d shell can be several times too narrow."]}, "run_times": {"this_property": ["HSE06 single point with band energies (11 atoms, 60 k-points, bands at 7 k-points, spin-polarised): 37 s on 16 vCPUs (Intel Xeon).", "PBEsol+U single point (11 atoms, 24 k-points, spin-polarised): 9 s on 4 vCPUs (Intel Xeon).", "PBEsol+U single point (11 atoms, 24 k-points, spin-polarised): 4 s on 16 vCPUs (Intel Xeon).", "PBEsol+U search for the lowest filling of the orbitals (11 atoms, 24 k-points, spin-polarised, light settings): 27 s on 4 vCPUs (Intel Xeon).", "HSE06 single point with band energies (11 atoms, 60 k-points, bands at 7 k-points, spin-polarised): 12 min on 16 vCPUs (Intel Xeon).", "r²SCAN single point with independent-particle optics, 2 runs (11 atoms, 288 k-points, spin-polarised): 96 s (1 k-point for the optics, 20 empty bands) and 20 min (38 empty bands, k·p interpolation between the k-points) on 4 vCPUs (Intel Xeon).", "Together these used 5.0 vCPU-hours."]}}